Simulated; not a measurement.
{"formula": "CsNa2", "space_group": "P6_3/mmc", "property": "electric field gradients and quadrupole couplings", "method": {"name": "r²SCAN", "program": "dft", "known_error": "In our tests on 74 crystals, 83 quadrupole couplings of various elements lay typically 10% from the measured ones, and within 25% four times in five, though small ones can be far off."}, "notes": ["The gradients are for atoms at rest. Vzz is the tensor's principal value of largest size. A coupling is the size of eQVzz/h, for the isotope's tabulated quadrupole moment Q (Stone, IAEA, INDC(NDS)-0833, 2021). A site's number counts its element's sites in the structure's order."], "caution": "Some of these results are doubtful; see the notes after them.", "values": {"sites": {"Cs": {"Vzz_1e21_V_per_m2": -0.89, "asymmetry": 0.0, "isotope": "133Cs", "quadrupole_coupling_size_MHz": 0.074, "highest_NQR_line_MHz": 0.016}, "Na1": {"Vzz_1e21_V_per_m2": -0.49, "asymmetry": 0.0, "Vzz_axis": "along c", "isotope": "23Na", "quadrupole_coupling_size_MHz": 1.23, "highest_NQR_line_MHz": 0.617}, "Na2": {"Vzz_1e21_V_per_m2": -0.37, "asymmetry": 0.13, "Vzz_axis": "at right angles to c", "isotope": "23Na", "quadrupole_coupling_size_MHz": 0.932, "highest_NQR_line_MHz": 0.467}}}, "structure": {"cell": {"a": 7.865, "c": 13.108}, "sites": [["Cs", "4f", "1/3", "2/3", 0.0613], ["Na", "2a", 0, 0, 0], ["Na", "6h", 0.8365, 0.673, 0.25]], "relaxed_in": "r²SCAN", "starting_structure": "a calculated one from the Materials Project"}, "ground_state": {"method": "r²SCAN", "program": "dft", "energy_above_hull_meV_per_atom": 2, "magnetic_order": "none"}, "notes_on_the_results": {"notes": ["At Cs, a coarser mesh of k-points may change the gradient by up to a quarter, or by 0.04 × 10²¹ V/m² where it is small."]}, "run_times": {"this_property": ["r²SCAN single point with electric field gradients (12 atoms, 320 k-points): 13 s on 16 vCPUs (AMD EPYC).", "r²SCAN single point with electric field gradients (12 atoms, 196 k-points): 29 s on 4 vCPUs (Intel Xeon).", "Together these used 5.4 vCPU-minutes."]}}